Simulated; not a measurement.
{"material": "amorphous Sb₂₀Ge₁₄Se₅₀S₁₆", "nominal_atomic_percent": {"Ge": 14.0, "S": 16.0, "Sb": 20.0, "Se": 50.0}, "how_its_cells_were_made": "A learned potential (a NEP) cooled 6 melts of about 100 atoms (starting temperature 1200 K) at 0.7 K/ps, under 0.3 GPa, and another, PET-MAD, annealed them. VASP, in r²SCAN+rVV10 without spin, then relaxed each glass's atoms and volume at 0 K. The melts were cooled under a load, which was chosen to bring six trial glasses near their measured densities. So fast a quench leaves more disorder than a real glass has, and the composition may really crystallise or unmix.", "cells": 6, "density": {"method": "The volume that VASP's r²SCAN+rVV10 gave after the learned potential's quench.", "known_error": "It was about 4% under the measured density in 32 chalcogenide glasses and films.", "g_per_cm3": 4.42}, "thermal_conductivity": {"method": "Calculated by the harmonic theory of Allen and Feldman, in r²SCAN+rVV10 without spin, by our plane-wave PAW DFT code. That relaxed each cell's atoms again at its volume, to 0.003 eV/Å, and found its force constants by perturbation theory, at 300 eV and Γ. They were interpolated to 4×4×4 wavevectors, with the long-ranged forces of the Born charges. A mode's diffusivity sums its couplings to the others by the heat flux, and we gave that sum's delta function a Gaussian's standard deviation of 0.4 to 0.41 meV, which is four spacings of the lower half of the modes. The modes have Bose–Einstein statistics, and the structure is frozen at every temperature. Anharmonicity, the long free paths of sound waves, any electrons' heat and a film's interfaces are left out.", "known_error": "It usually reads low, and it failed its check on changes. For about 35 chalcogenide glasses and films at room temperature, it gave a median of about 0.75 of the measured value, and 0.6 to 1.15 for eight in ten. Most bulk selenides read about 0.7, as did Ge₂Sb₂Te₅, the best-measured film, while one laboratory's films and two Te-rich glasses mostly read high. It followed the changes among bulk Ge–Ga–Se glasses, but among like tellurides it did worse than assuming none. Other temperatures are unchecked, and many such glasses soften or crystallise below 600 K.", "numerical_tests": "In tests on about ten chalcogenide cells, another k-point moved the value at 300 K by up to 4%, and the recommended 500 eV by about 1% at most. Leaving out the Born charges' forces lowered it by 2 to 6%. VASP's force constants, with our own sum, gave 7% more in one cell. Twice the atoms moved GeSe₂'s by −1 ± 3%.", "cautions": ["Some of these results are doubtful; see the notes after them."], "at_300_k_w_per_m_k": 0.151, "its_standard_error_over_the_cells": 0.004, "by_cell_at_300_k_w_per_m_k": {"1": 0.166, "2": 0.155, "3": 0.146, "4": 0.146, "5": 0.157, "6": 0.135}, "thermal_diffusivity_at_300_k_mm2_per_s": 0.115, "by_temperature_w_per_m_k": {"100 K": 0.136, "150 K": 0.144, "200 K": 0.148, "250 K": 0.15, "300 K": 0.151, "400 K": 0.152, "500 K": 0.153, "600 K": 0.153}, "notes_on_the_results": {"cautions": ["In cell 1, some interpolated modes away from Γ are imaginary, and are left out."]}}, "minimum_thermal_conductivity": {"method": "Cahill and Pohl's formula, for comparison, with the speeds of sound from Voigt's averages of VASP's r²SCAN+rVV10 elastic constants. For those a learned potential proposed how the ions follow a strain.", "known_error": "It reads high. For about 35 chalcogenides, the value at 300 K was a median 1.3 times the measured one, and 1.1 to 2.1 for eight in ten. Such cells' Young's moduli average about 14% under the measured ones, so the speeds are probably a little low.", "longitudinal_and_transverse_speeds_km_per_s": [2.26, 1.2], "at_300_k_w_per_m_k": 0.27, "at_high_temperature_w_per_m_k": 0.27}, "thermodynamics": {"method": "Our harmonic sums over the same r²SCAN+rVV10 modes of our DFT code, at constant volume.", "known_error": "They weren't checked against measurements. They leave out anharmonicity, expansion, the glass transition and the configurational entropy.", "heat_capacity_j_per_g_k": {"100 K": 0.214, "150 K": 0.256, "200 K": 0.278, "250 K": 0.29, "300 K": 0.297, "400 K": 0.304, "500 K": 0.308, "600 K": 0.31}, "vibrational_entropy_at_300_k_j_per_k_and_mole_of_atoms": 40.4, "zero_point_energy_mev_per_atom": 28.2}, "vibrations": {"method": "Our sums over the same harmonic r²SCAN+rVV10 modes and Allen–Feldman diffusivities of our DFT code, with the cells pooled. A participation ratio is 1 where all atoms share a mode's energy equally.", "known_error": "They weren't checked against measurements. In four cells of various glasses, VASP's wavenumbers agreed within about 5 cm⁻¹ (root mean square). So small a cell describes the lowest band poorly, and overstates a localised mode's participation ratio.", "columns": ["per cent of the modes", "their mean diffusivity in mm²/s", "per cent of the conductivity at 300 K", "their mean participation ratio at Γ", "per cent of the infrared intensity at Γ, by the Born charges of every cell"], "by_wavenumber_per_cm": {"0 to 50": [15.9, 0.311, 45.5, 0.44, 2.4], "50 to 100": [25.5, 0.152, 35.4, 0.42, 8.0], "100 to 150": [15.4, 0.067, 9.3, 0.28, 10.0], "150 to 200": [11.2, 0.04, 3.9, 0.13, 21.4], "200 to 250": [11.9, 0.026, 2.6, 0.12, 13.1], "250 to 300": [10.4, 0.028, 2.3, 0.09, 21.7], "300 to 350": [4.8, 0.02, 0.7, 0.05, 11.2], "350 to 400": [3.9, 0.009, 0.3, 0.03, 10.4], "400 to 450": [0.9, 0.004, 0.0, 0.03, 2.0]}}, "dielectric_response": {"method": "Perturbation theory in r²SCAN+rVV10 by our DFT code, on one shifted k-point, with the ions' part from the harmonic modes at Γ. One soft mode can dominate that part in a cell, so these are medians over every cell.", "known_error": "These weren't checked against measurements, and defect levels in a quenched cell's gap can inflate them. In 99 chalcogenide cells the electronic constant was a median 6% above that of a method in VASP, and the static one 9%. In cells 2, 3 and 5, the program warned that the k-points may be too few for this response.", "electronic_dielectric_constant": 7.99, "static_dielectric_constant": 15.3, "mean_born_charges_e": {"Ge": 2.58, "S": -1.74, "Sb": 2.77, "Se": -1.31}}, "run_times": ["r²SCAN+rVV10 relaxation, perturbation theory with a field and Allen–Feldman sums in our DFT code, 6 runs (100 atoms): 932 to 1,195 s each on 16 vCPUs (AMD EPYC)."]}